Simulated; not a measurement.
{"series": "Capture at the (-1/-2) level of defects on a site of O in polar orthorhombic HfO₂", "what_changes": "the atom that is put in", "about": "These values are gathered from the members' own records, and the series may have further members that aren't given here. A pair of members is compared in the methods that have both. The methods disagree on it if two put it in opposite orders, each by more than any stated margin, and it's otherwise too close to tell if one is within that margin. Signs are counted likewise. A percentage is null where the mean size is within the margin. Agreement between methods doesn't show that they're right.", "quantities": [{"quantity": "the level above the valence band, in eV", "methods_and_checks": ["DFT, in supercells of 120 to 224 sites, with the screened hybrid HSE06, r²SCAN with 1/ε∞ of exact exchange (DD-r²SCAN), the middle-range hybrid HISS and plain r²SCAN. Each has its own band edges and its own curves, along the line between the two charges' minima. A small v is a vacancy. HSE06's levels passed their lab check, missing 55 measured ones, mostly in Si, Ge and GaN, by 0.13 eV on average (10% of the gap), while HISS's and r²SCAN's failed it. HSE06's differences within a host missed by 0.14 eV, nearly their own mean size, its only three in oxides were about 0.4 eV too shallow, and no gate oxide or silicon nitride was checked."], "members": [{"member": "v_O", "note": "It lies on site 2 of O's 2 kinds (4 Hf at a mean 2.18 Å in the crystal).", "HSE06": 5.53, "DD-r²SCAN": 6.01, "HISS": 6.28, "r²SCAN": 4.71}, {"member": "C_O", "note": "It lies on site 2 of O's 2 kinds (4 Hf at a mean 2.18 Å in the crystal).", "HSE06": 3.1, "DD-r²SCAN": 3.59, "HISS": 3.81, "r²SCAN": 2.37}], "agreement": {"margin": 0.03, "all methods": {"on_each_member's_sign": {"agree": 2, "disagree": 0}, "on_each_pair's_order": {"agree": 1, "disagree": 0}}, "DD-r²SCAN against HSE06": {"on_each_member's_sign": {"agree": 2, "disagree": 0}, "on_each_pair's_order": {"agree": 1, "disagree": 0}, "mean_difference": 0.485, "mean_absolute_difference_as_percent_of_the_mean_size": 11.2, "mean_absolute_difference_in_changes_between_members_as_percent_of_their_mean_size": 0.4}, "HISS against HSE06": {"on_each_member's_sign": {"agree": 2, "disagree": 0}, "on_each_pair's_order": {"agree": 1, "disagree": 0}, "mean_difference": 0.73, "mean_absolute_difference_as_percent_of_the_mean_size": 16.9, "mean_absolute_difference_in_changes_between_members_as_percent_of_their_mean_size": 1.6}, "r²SCAN against HSE06": {"on_each_member's_sign": {"agree": 2, "disagree": 0}, "on_each_pair's_order": {"agree": 1, "disagree": 0}, "mean_difference": -0.775, "mean_absolute_difference_as_percent_of_the_mean_size": 18.0, "mean_absolute_difference_in_changes_between_members_as_percent_of_their_mean_size": 3.7}}}, {"quantity": "the mean of the two charges' relaxation energies, in eV", "methods_and_checks": ["DFT, in supercells of 120 to 224 sites, with the screened hybrid HSE06, r²SCAN with 1/ε∞ of exact exchange (DD-r²SCAN), the middle-range hybrid HISS and plain r²SCAN. Each has its own band edges and its own curves, along the line between the two charges' minima. A small v is a vacancy. These missed their lab check: 20 in HSE06, mostly in GaN, were too large by 0.17 eV on average (53% of their mean), as an offset and not a factor, though changes within a host were good to 28%."], "members": [{"member": "v_O", "note": "It lies on site 2 of O's 2 kinds (4 Hf at a mean 2.18 Å in the crystal).", "HSE06": 0.76, "DD-r²SCAN": 0.78, "HISS": 0.82, "r²SCAN": 0.67}, {"member": "C_O", "note": "It lies on site 2 of O's 2 kinds (4 Hf at a mean 2.18 Å in the crystal).", "HSE06": 1.07, "DD-r²SCAN": 1.1, "HISS": 1.14, "r²SCAN": 1.0}], "agreement": {"margin": 0.03, "all methods": {"on_each_member's_sign": {"agree": 2, "disagree": 0}, "on_each_pair's_order": {"agree": 1, "disagree": 0}}, "DD-r²SCAN against HSE06": {"on_each_member's_sign": {"agree": 2, "disagree": 0}, "on_each_pair's_order": {"agree": 1, "disagree": 0}, "mean_difference": 0.025, "mean_absolute_difference_as_percent_of_the_mean_size": 2.7, "mean_absolute_difference_in_changes_between_members_as_percent_of_their_mean_size": 3.2}, "HISS against HSE06": {"on_each_member's_sign": {"agree": 2, "disagree": 0}, "on_each_pair's_order": {"agree": 1, "disagree": 0}, "mean_difference": 0.065, "mean_absolute_difference_as_percent_of_the_mean_size": 7.1, "mean_absolute_difference_in_changes_between_members_as_percent_of_their_mean_size": 3.2}, "r²SCAN against HSE06": {"on_each_member's_sign": {"agree": 2, "disagree": 0}, "on_each_pair's_order": {"agree": 1, "disagree": 0}, "mean_difference": -0.08, "mean_absolute_difference_as_percent_of_the_mean_size": 8.7, "mean_absolute_difference_in_changes_between_members_as_percent_of_their_mean_size": 6.5}}}, {"quantity": "the classical barrier to capturing an electron, in eV, where the level is in the gap and the curves give one under 2.5", "methods_and_checks": ["DFT, in supercells of 120 to 224 sites, with the screened hybrid HSE06, r²SCAN with 1/ε∞ of exact exchange (DD-r²SCAN), the middle-range hybrid HISS and plain r²SCAN. Each has its own band edges and its own curves, along the line between the two charges' minima. A small v is a vacancy. These missed their lab check: half of 16 in HSE06 were 0.12 to 2.3 eV where the measured activation energy is under 0.09, so a high one doesn't show that the real capture is slow."], "members": [{"member": "v_O", "note": "It lies on site 2 of O's 2 kinds (4 Hf at a mean 2.18 Å in the crystal).", "HSE06": 0.01, "DD-r²SCAN": 0.01, "HISS": 0.0, "r²SCAN": 0.07}, {"member": "C_O", "note": "It lies on site 2 of O's 2 kinds (4 Hf at a mean 2.18 Å in the crystal)."}]}]}